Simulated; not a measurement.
{"formula": "Gd6MgSi2S14", "space_group": "P3", "property": "refractive index and optical absorption", "method": {"name": "r²SCAN by independent particles, moved to HSE06's gap, without excitons, local fields, phonons or spin–orbit coupling", "program": "dft", "known_error": "We have no test on magnets, and in our tests on 54 other crystals with direct gaps over 1.2 eV, it missed the refractive index measured below the gap by 3% on average."}, "notes": ["In a magnet one shift for all transitions is crude, and those within an ion's own shell, which colour many such crystals, are missing. r²SCAN misplaces the f levels of Gd, so the transitions from or to them are unreliable.", "The onsets share the error of HSE06's gap. In our tests on 150 semiconductors to which it gave 1 to 4 eV, HSE06 missed the measured gap by 0.3 eV on average, and was up to about 1 eV too narrow in ionic ones.", "The remaining notes are on the crystal's structure and ground state.", "The gap in r²SCAN is typically 20 to 30% too narrow, by our tests.", "r²SCAN can choose the wrong magnetic order, or give one to a crystal that really has none."], "caution": "The crystal's structure or ground state is in some doubt; see the notes after the results.", "values": {"refractive_index_at_long_wavelengths": 2.52, "electronic_permittivity": 6.33, "refractive_index_at_589_nm": 2.66, "refractive_index_at_589_nm_by_polarisation": {"across c": 2.66, "along c": 2.65}, "birefringence_at_long_wavelengths": 0.004, "birefringence_at_589_nm": 0.008, "abbe_number": 14, "onset_of_direct_absorption_at_1_per_μm_eV": 3.17, "onset_above_band_gap_eV": 0.24, "onset_of_direct_absorption_at_10_per_μm_eV": 3.45, "direct_absorption_at_589_nm_per_μm": 0, "efficiency_of_an_ideal_solar_cell_0.5_μm_thick_by_direct_absorption_percent": 2.7}, "structure": {"cell": {"a": 9.987, "c": 5.664}, "sites": [["Gd", "3d", 0.1264, 0.3571, 0], ["Gd", "3d", 0.3581, 0.2318, 0.5063], ["Mg", "1a", 0, 0, 0.2745], ["Si", "1b", "1/3", "2/3", 0.4108], ["Si", "1c", "2/3", "1/3", 0.9192], ["S", "1b", "1/3", "2/3", 0.7806], ["S", "1c", "2/3", "1/3", 0.2882], ["S", "3d", 0.0872, 0.2488, 0.5174], ["S", "3d", 0.109, 0.5867, 0.2652], ["S", "3d", 0.2489, 0.1594, 0.0347], ["S", "3d", 0.5221, 0.1093, 0.7716]], "relaxed_in": "r²SCAN", "starting_structure": "a guess, made by putting other elements into another crystal's structure, and relaxing or resizing it with learned potentials"}, "ground_state": {"method": "r²SCAN", "program": "dft", "energy_above_hull_meV_per_atom": 0, "magnetic_order": "ferrimagnetic", "kind_of_order_is_decided_in_this_method": false}, "notes_on_the_results": {"notes": ["Every transition is moved up by 0.63 eV, which makes the least direct gap 3.05 eV, as in HSE06. The band gap in HSE06 is 2.94 eV, and without a phonon or the flip of a spin nothing is absorbed between the two.", "The transition across r²SCAN's least direct gap, at M, is forbidden or nearly so: its Kane energy 2|p|²/m is under 0.01 eV. The first transition at that point whose mean Kane energy is 1 eV or more lies 0.92 eV higher.", "Some polarisation reaches 1 per μm at 3.15 eV, and at 3.29 eV all of them do, a spread of 0.13 eV. By axis, it is first reached at 3.16 eV across c and 3.29 eV along c.", "Up to 10 eV, the mean ε₂, smoothed by 0.1 eV, has a peak of 11 at 6.4 eV.", "Sunlight (AM1.5G) offers 2.2 mA/cm² above the band gap of 2.94 eV, of which a film 500 nm thick on a mirror, with no reflection at its front, absorbs 1.1 by direct transitions. With only the radiative loss of a perfect absorber with that gap, a film's efficiency would be 2.7%.", "The remaining notes are on the crystal's structure and ground state.", "The magnetic order is undecided, since the lowest states are too close to rank with confidence. Its opposed Gd moments are equal, as in an antiferromagnet, and it counts as ferrimagnetic only because no symmetry relates their sites."]}, "run_times": {"this_property": ["HSE06 single point with band energies (23 atoms, 18 k-points, bands at 7 k-points, spin-polarised): 2.9 min on 16 vCPUs (Intel Xeon).", "r²SCAN single point with independent-particle optics (23 atoms, 128 k-points, 270 bands, k·p interpolation between the k-points, spin-polarised): 12 min on 16 vCPUs (Intel Xeon).", "r²SCAN single point with independent-particle optics (23 atoms, 128 k-points, 1 k-point for the optics, 110 empty bands, spin-polarised): 11 min on 16 vCPUs (Intel Xeon).", "Together these used 6.8 vCPU-hours."]}}